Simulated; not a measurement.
{"formula": "CuMnIn4S8", "space_group": "R3m", "property": "electric field gradients and quadrupole couplings", "method": {"name": "r²SCAN", "program": "dft", "known_error": "In our tests on 74 crystals, none a known magnet or with a U, 83 quadrupole couplings lay typically 10% from the measured ones, but small ones can be far off, and in four salts with nearly degenerate d orbitals Fe's Mössbauer splittings were mostly 1.6 to 3 times too large."}, "notes": ["The gradients are for atoms at rest. Vzz is the tensor's principal value of largest size. A coupling is the size of eQVzz/h, for the isotope's tabulated quadrupole moment Q (Stone, IAEA, INDC(NDS)-0833, 2021). A site's number counts its element's sites in the structure's order.", "Spin–orbit coupling is left out, which can move the gradients at and beside In. In our tests it moved some heavy elements' by next to nothing, and Bi's in Bi₂Se₃ by over half.", "The gradients are those of the magnetic state, whose order, uneven filling of the orbitals or slight distortion can give a site a gradient or an asymmetry that the structure's symmetry forbids. Where it makes a site's atoms differ, the largest is given. An NQR line leaves out the hyperfine field of that order, which would split it.", "The remaining notes are on the crystal's structure and ground state.", "Without a U, r²SCAN can turn an insulating sulfide or selenide with moments into a metal, as r²SCAN did GaV₄S₈ in our tests, though most such metals had no gap in HSE06 either.", "r²SCAN can give a metal moments that are too large, or that the real one lacks, and can choose the wrong order."], "caution": "Some of these results are doubtful; see the notes after them.", "structure": {"cell": {"a": 7.524, "c": 18.283}, "sites": [["Cu", "3a", 0, 0, 0], ["Mn", "3a", 0, 0, 0.371], ["In", "3a", 0, 0, 0.755], ["In", "9b", 0.1599, 0.8401, 0.2124], ["S", "3a", 0, 0, 0.1291], ["S", "3a", 0, 0, 0.619], ["S", "9b", 0.1511, 0.8489, 0.4597], ["S", "9b", 0.1724, 0.8276, 0.9636]], "relaxed_in": "r²SCAN", "starting_structure": "a calculated one from the Alexandria database"}, "values": {"sites": {"Cu": {"Vzz_1e21_V_per_m2": -0.15, "asymmetry": 0.0, "Vzz_axis": "along c (towards a neighbouring S)", "isotope": "63Cu", "quadrupole_coupling_size_MHz": 0.777, "highest_NQR_line_MHz": 0.388}, "Mn": {"Vzz_1e21_V_per_m2": 0.76, "asymmetry": 0.0, "isotope": "55Mn", "quadrupole_coupling_size_MHz": 6.09, "highest_NQR_line_MHz": 1.83}, "In1": {"Vzz_1e21_V_per_m2": 2.56, "asymmetry": 0.0, "isotope": "115In", "quadrupole_coupling_size_MHz": 47.7, "highest_NQR_line_MHz": 7.96}, "In2": {"Vzz_1e21_V_per_m2": -0.9, "asymmetry": 0.55, "isotope": "115In", "quadrupole_coupling_size_MHz": 16.7, "highest_NQR_line_MHz": 2.72}, "S1": {"Vzz_1e21_V_per_m2": 1.48, "asymmetry": 0.0, "isotope": "33S", "quadrupole_coupling_size_MHz": 2.48, "highest_NQR_line_MHz": 1.24}, "S2": {"Vzz_1e21_V_per_m2": 6.36, "asymmetry": 0.0, "isotope": "33S", "quadrupole_coupling_size_MHz": 10.7, "highest_NQR_line_MHz": 5.34}, "S3": {"Vzz_1e21_V_per_m2": 7.44, "asymmetry": 0.01, "isotope": "33S", "quadrupole_coupling_size_MHz": 12.5, "highest_NQR_line_MHz": 6.24}, "S4": {"Vzz_1e21_V_per_m2": 3.33, "asymmetry": 0.07, "isotope": "33S", "quadrupole_coupling_size_MHz": 5.59, "highest_NQR_line_MHz": 2.8}}}, "ground_state": {"method": "r²SCAN", "program": "dft", "energy_above_hull_meV_per_atom": 24, "magnetic_order": "ferromagnetic"}, "notes_on_the_results": {"notes": ["At Cu, a coarser mesh of k-points changes the gradient by 27%.", "By Löwdin's projections, Cu's d orbitals hold 9.72 electrons, and dxy + dx²−y² − (dxz + dyz)/2 − dz² is −0.01, with z along the axis of Vzz. These counts move charge from anions to cations, so they compare only between sites with like neighbours, and to about 0.03 electron. A positive imbalance makes Vzz more positive, but uneven p orbitals, which aren't counted, often outweigh it.", "At Mn, In1, In2, S1, S2, S3 and S4, a coarser mesh of k-points may change the gradient by up to a quarter, or by 0.04 × 10²¹ V/m² where it is small.", "The remaining notes are on the crystal's structure and ground state.", "The Mn ions lie on a symmetry axis and, by a rough count from the net moment, may have their d level partly filled. Uniform strains that split it led to no clearly lower state, but no run started from a Jahn–Teller distortion that alternates from ion to ion. So r²SCAN could have missed a gap that needs such a distortion, or an order of the orbitals or charges.", "The ground state's Fermi level lies about 0.2 eV below a gap of about 0.4 eV, with 1 hole between them for every 14 atoms."]}, "run_times": {"this_property": ["r²SCAN single point with electric field gradients, 2 runs (14 atoms, spin-polarised): 49 s (7×7×7 k-mesh) and 83 s (9×9×9 k-mesh) on 16 vCPUs (AMD EPYC).", "r²SCAN single point (14 atoms, 400 k-points, spin-polarised): 65 s on 16 vCPUs (AMD EPYC).", "Together these used 53 vCPU-minutes."]}}